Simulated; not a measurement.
{"formula": "BaNiCo3O8", "space_group": "R-3m", "property": "surface energy and work function", "of": {"face": "(0 0 0 1)", "termination": "half a plane of Ba, with 4 O at 2.15 Å beneath it as cut"}, "method": {"name": "r²SCAN on a slab", "program": "dft", "known_error": "In our r²SCAN tests on four faces of Fe and Ni, work functions were 0.25 to 1.0 eV too low, and Fe's mean surface energy matched measurement; other magnets' are untested."}, "notes": ["The slab was started in the crystal's magnetic order, and no other was tried at the face.", "The surface stress is rough: in our test on one face of a metal, it went from 0.8 to 1.9 N/m with the mesh and the thickness.", "The cut leaves half of one plane on each side, and a face that ends in a whole plane can have very different values.", "The cut breaks 11.1 Ba–O (2.69 Å) bonds per nm², for the two new faces together.", "In r²SCAN+U (U = 2.4 eV on Ni and 2.3 eV on Co) the crystal has a gap of 0.18 eV. Here it's relaxed and cut without the U, which our slabs keep only for closed shells, or for magnets with a clear gap. The slab's d or f electrons may still have settled in other orbitals than the crystal's, which isn't checked directly.", "The slab's atoms weren't shaken in DFT, so any distortion that orders the orbitals at the face may have been missed. In our tests with a U on six faces whose ions have a choice of orbitals, shaking lowered two surface energies, by 12 and 23%.", "The slab is bare and stoichiometric. A learned potential (PET-OMat) chose its cut and starting positions, from which r²SCAN relaxed it. A reconstruction may have been missed, and no other thickness was tried.", "The remaining notes are on the crystal's structure and ground state.", "Without a U, r²SCAN can turn an insulating oxide or halide with moments into a metal.", "r²SCAN can give a metal moments that are too large, or that the real one lacks, and can choose the wrong order."], "caution": "The crystal's structure or ground state is in some doubt; see the notes after the results.", "structure": {"cell": {"a": 5.599, "c": 18.618}, "sites": [["Ba", "3a", 0, 0, 0], ["Ni", "3b", 0, 0, 0.5], ["Co", "9d", 0.5, 0, 0.5], ["O", "6c", 0, 0, 0.217], ["O", "18h", 0.1678, 0.8322, 0.1149]], "relaxed_in": "r²SCAN", "starting_structure": "a calculated one, made by putting other elements into a structure from the Materials Project or the Crystallography Open Database and relaxing it with the learned potential PET-OMat", "slab": {"atoms": 52, "thickness_A": 12.4, "surface_cell": {"a": 5.6, "b": 9.7, "gamma": 90.0}}}, "values": {"surface_energy_J_per_m2": 0.76, "work_function_eV": 2.13, "tensile_surface_stress_averaged_over_directions_N_per_m": -0.2, "outer_atoms_move_out_from_slab_middle_A": {"Ba": -0.38}}, "ground_state": {"method": "r²SCAN", "program": "dft", "energy_above_hull_meV_per_atom": 0, "magnetic_order": "ferromagnetic", "kind_of_order_is_decided_in_this_method": false}, "notes_on_the_results": {"notes": ["The remaining notes are on the crystal's structure and ground state.", "The magnetic order is undecided, since the lowest states are too close to rank with confidence.", "The ground state's Fermi level lies about 0.2 eV below a gap of about 0.3 eV, with 1 hole between them for every 13 atoms."]}, "run_times": {"this_property": ["The learned potential PET-OMat, first guess at the structure, which DFT may not use (13 atoms): 7 s on 4 vCPUs (AMD EPYC).", "The learned potential PET-OMat, screening and relaxations of candidate slabs, 3 runs (at most 96 atoms): from 2.2 min (1 face) to 4.6 min (12 faces) on 16 vCPUs (AMD EPYC), summing to 10 min.", "r²SCAN relaxation in a fixed cell, 3 runs (spin-polarised, cell with vacuum): from 2.6 min (52 atoms, 28 k-points, 6 steps) to 5.5 min (39 atoms, 42 k-points, 7 steps) on 16 vCPUs, summing to 11 min.", "r²SCAN single point, 6 runs (spin-polarised): from 82 s (13 atoms, 1,280 k-points) to 5.9 min (39 atoms, 100 k-points, cell with vacuum) on 16 vCPUs, summing to 21 min.", "Together these used 11 vCPU-hours.", "These runs were for 3 cuts of its faces together."]}}